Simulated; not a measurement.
{"material": "amorphous Si₄₈Se₅₂", "family": "infrared chalcogenide glasses", "design": {"base": "Se", "second": "Si", "second_percent": 48, "third": null, "third_percent": 0, "fourth": null, "fourth_percent": 0}, "nominal_atomic_percent": {"Se": 52.0, "Si": 48.0}, "method": "One cell of this glass, which learned potentials quenched from the melt and DFT then relaxed. One cell's values scatter about the glass's. The melts were cooled under a load, which was chosen to bring six trial glasses near their measured densities. So fast a quench leaves more disorder than a real glass has, and the composition may really crystallise or unmix. VASP then calculated the cells in r²SCAN+rVV10 at one k-point, without spin. A cell counts as relaxed if no force is over 0.15 eV/Å. A learned potential proposes how the ions follow a strain or a field, and directions in which it slides are pinned. That can leave one cell's modulus a fifth too high. The moduli are Voigt's averages, an upper bound. Neighbours are counted within 0.4 Å of the sum of their covalent radii but not across four-membered rings, and their means are over the atoms. The mean bond length averages each kind of bond's median. The formation energy is from the elements' crystals and molecules, whose runs had their own cutoff and k-meshes, with no correction. The electrons' responses are plain r²SCAN's. The spectrum is of independent electrons on a finer mesh, with the empty bands raised by HSE06's shift. Tauc's line is fitted where α is 100,000 to 400,000 per cm. The index is at 1550 nm, from that spectrum alone. The index leaves out the defects' absorption, below the Tauc gap or under 0.25 eV in r²SCAN. A nearly gapless cell's index can be a fifth from the others'.", "check_against_measurements": {"summary": "Against measurements on chalcogenide films and glasses, this method's mean error, and its root-mean-square error in a change, were: density 3% low and 4% (32 cases, and 1 with no value); Young's modulus 14% low and 20% (32 cases); index 7% high and 11% (18 cases); dielectric constant κ 4% high and 24% (8 cases, and 2 with no value); Tauc gap 22% low and 29% (27 cases). Over amorphous materials of all sorts, they were 1% high and 2% for 50 bond lengths, and 1% high and 13% for 53 coordination numbers. Between like materials the Tauc gap did no better than predicting no change. There were too few cases to judge dielectric constant κ. No formation energy or thermal conductivity was compared.", "properties": {"density": {"bar": "met", "least_change_taken_as_resolved": "10%"}, "Young's modulus": {"bar": "missed, with an error in a change of 20%, against a bar of 13% and 44% for predicting no change", "least_change_taken_as_resolved": "22%"}, "refractive index": {"bar": "missed, with an error in a change of 11%, against a bar of 3.5% and 22% for predicting no change", "least_change_taken_as_resolved": "13%"}, "mean bond length": {"bar": "missed, with an error in a change of 2.7% among films, against a bar of 2% and 22% for predicting no change", "least_change_taken_as_resolved": "4%"}, "mean coordination number": {"bar": "missed, with an error in a change of 13% (15% among films), against a bar of 10% and 69% for predicting no change", "least_change_taken_as_resolved": "17%"}}, "failed": {"Tauc gap, between like materials": "an error in a change of 29%, against a bar of 9% and 24% for predicting no change"}}, "atoms_in_the_cell": {"Se": 52, "Si": 48}, "density_g_per_cm3": 3.205, "youngs_modulus_gpa": 30.201, "mean_coordination": 2.96, "mean_bond_length_angstrom": 2.319, "formation_energy_ev_per_atom": -0.251, "bulk_modulus_gpa": 19.873, "shear_modulus_gpa": 12.112, "failures": [], "structure_from_the_learned_potential": {"cubic_cell_side_angstrom": 14.118, "positions_angstrom": {"Se": [[12.674, 6.865, 2.612], [0.292, 8.351, 5.506], [13.743, 0.971, 1.254], [7.561, 1.171, 8.462], [6.321, 7.633, 2.071], [4.187, 13.745, 1.486], [13.372, 8.61, 10.57], [3.366, 9.615, 3.213], [7.485, 6.473, 7.783], [13.477, 3.846, 3.536], [8.783, 9.967, 2.98], [3.779, 4.164, 12.538], [7.771, 10.319, 6.376], [0.253, 8.63, 14.019], [4.61, 4.086, 7.455], [1.702, 1.214, 12.971], [2.236, 6.823, 7.76], [14.015, 11.968, 6.712], [10.662, 3.739, 6.184], [3.268, 12.563, 7.464], [7.192, 2.283, 11.809], [3.872, 1.636, 9.664], [13.35, 4.636, 9.065], [9.806, 3.246, 2.81], [10.871, 8.135, 5.472], [5.401, 12.984, 11.88], [3.919, 2.161, 4.426], [9.933, 8.371, 9.13], [4.844, 9.41, 8.396], [11.534, 13.158, 13.839], [7.179, 4.379, 4.702], [10.85, 11.828, 5.62], [5.247, 7.467, 5.422], [8.911, 13.766, 3.185], [9.836, 4.283, 9.984], [6.801, 5.511, 11.997], [6.308, 2.978, 1.612], [0.729, 13.806, 10.015], [12.612, 10.648, 2.988], [3.062, 5.785, 2.757], [1.98, 7.056, 11.453], [5.534, 8.954, 12.679], [8.147, 11.105, 10.526], [7.972, 11.808, 0.056], [12.318, 2.269, 11.893], [11.436, 1.149, 8.641], [1.875, 13.231, 3.928], [11.999, 0.783, 4.87], [11.829, 11.782, 9.458], [9.363, 6.658, 0.916], [1.153, 1.484, 7.022], [5.615, 12.963, 4.842]], "Si": [[12.652, 8.612, 4.039], [9.148, 7.906, 11.257], [9.099, 5.567, 11.755], [6.055, 5.394, 6.372], [10.274, 11.226, 13.997], [9.625, 12.288, 9.184], [3.125, 7.018, 0.804], [9.016, 12.184, 6.927], [1.619, 1.673, 9.239], [3.977, 14.079, 3.733], [3.582, 1.981, 11.915], [10.753, 9.954, 1.809], [11.955, 4.329, 10.851], [1.288, 6.628, 13.616], [6.787, 7.679, 11.232], [9.631, 10.006, 5.091], [12.231, 5.717, 12.749], [11.345, 7.823, 0.991], [1.96, 11.828, 5.746], [10.593, 1.464, 6.527], [2.228, 9.559, 5.198], [7.219, 0.466, 4.525], [13.143, 3.054, 1.369], [9.455, 0.46, 9.575], [4.368, 7.554, 3.217], [11.554, 2.934, 4.243], [3.545, 8.388, 6.816], [10.805, 2.954, 0.754], [8.167, 14.012, 1.068], [0.958, 3.676, 10.201], [0.36, 2.992, 12.35], [5.781, 7.406, 9.089], [6.009, 0.834, 0.838], [4.001, 5.814, 8.868], [9.984, 0.805, 13.933], [2.773, 5.06, 10.705], [8.477, 0.355, 6.514], [5.526, 0.999, 12.704], [8.865, 0.713, 11.844], [12.445, 8.092, 12.813], [5.21, 7.238, 0.069], [7.646, 12.763, 11.996], [6.1, 2.484, 3.841], [1.174, 13.452, 7.834], [10.536, 9.521, 12.351], [10.227, 4.983, 13.707], [11.46, 9.698, 10.247], [14.024, 4.69, 13.894]]}}, "structure_relaxed_by_dft": {"cubic_cell_side_angstrom": 14.139, "positions_angstrom": {"Se": [[13.213, 7.212, 2.651], [0.19, 8.639, 5.799], [13.814, 1.038, 1.386], [7.492, 1.189, 8.453], [6.307, 7.608, 1.928], [4.185, 13.771, 1.465], [13.707, 8.899, 9.765], [3.024, 9.518, 3.094], [7.478, 6.453, 7.735], [13.269, 4.013, 3.547], [8.756, 10.065, 2.985], [3.8, 4.194, 12.566], [7.795, 10.255, 6.427], [0.275, 8.744, 13.711], [4.655, 4.044, 7.459], [1.677, 1.258, 13.066], [2.262, 6.798, 7.77], [14.096, 12.033, 6.744], [10.518, 3.7, 6.188], [3.338, 12.613, 7.497], [7.174, 2.309, 11.828], [3.873, 1.688, 9.749], [13.307, 4.704, 9.176], [9.73, 3.081, 2.8], [10.884, 8.111, 5.299], [5.392, 13.03, 11.865], [3.987, 2.09, 4.475], [10.061, 8.284, 9.191], [4.87, 9.353, 8.315], [11.574, 13.174, 13.963], [7.176, 4.372, 4.674], [10.856, 11.81, 5.714], [5.096, 7.307, 5.189], [8.969, 13.679, 3.199], [9.718, 4.33, 10.239], [6.738, 5.774, 12.323], [6.298, 2.932, 1.611], [0.741, 13.838, 10.035], [12.568, 10.858, 3.053], [3.194, 5.446, 2.465], [1.895, 7.039, 11.326], [5.427, 9.066, 12.574], [8.082, 11.119, 10.507], [8.028, 11.783, 0.03], [12.343, 2.268, 11.925], [11.347, 1.26, 8.738], [1.916, 13.218, 3.966], [12.026, 0.788, 4.965], [11.758, 11.916, 9.6], [9.59, 6.507, 1.4], [1.216, 1.539, 7.066], [5.691, 12.893, 4.749]], "Si": [[12.767, 8.825, 4.142], [9.196, 8.012, 11.284], [9.123, 5.728, 12.01], [5.988, 5.436, 6.297], [10.356, 11.189, 13.977], [9.583, 12.322, 9.233], [3.241, 6.738, 0.555], [8.995, 12.155, 6.984], [1.604, 1.702, 9.294], [4.019, 14.046, 3.729], [3.557, 1.992, 12.002], [10.767, 10.014, 1.882], [11.909, 4.341, 10.95], [1.263, 6.67, 13.504], [6.806, 7.829, 11.195], [9.631, 10.014, 5.09], [12.227, 5.682, 12.849], [11.453, 7.831, 1.326], [2.033, 11.824, 5.803], [10.555, 1.44, 6.586], [2.246, 9.536, 5.25], [7.281, 0.411, 4.514], [13.115, 3.093, 1.428], [9.376, 0.465, 9.596], [4.09, 7.536, 2.613], [11.47, 2.896, 4.272], [3.627, 8.269, 6.715], [10.797, 2.89, 0.772], [8.207, 13.982, 1.094], [0.919, 3.695, 10.249], [0.34, 3.034, 12.409], [5.806, 7.374, 9.05], [6.043, 0.792, 0.848], [4.018, 5.76, 8.855], [9.992, 0.772, 13.945], [2.775, 5.041, 10.701], [8.464, 0.301, 6.551], [5.531, 0.998, 12.744], [8.828, 0.707, 11.873], [12.277, 7.979, 13.294], [5.391, 7.239, 13.991], [7.633, 12.766, 12.006], [6.154, 2.452, 3.864], [1.239, 13.516, 7.855], [10.781, 9.501, 12.276], [10.245, 4.999, 13.911], [11.753, 9.664, 10.121], [14.054, 4.725, 13.969]]}}, "run_times": ["melt and quench on a learned NEP in LAMMPS, and an anneal on PET-MAD-S 1.6, 6 runs (100 atoms): 941 to 1,839 s each on 4 vCPUs (AMD EPYC, Intel Xeon).", "r²SCAN+rVV10 relaxation in VASP, 6 runs (100 atoms): 379 to 1,039 s each on 16 vCPUs (AMD EPYC, Intel Xeon).", "r²SCAN response to a field in VASP, 4 runs (100 atoms): 830 to 1,494 s each on 16 vCPUs (AMD EPYC, Intel Xeon).", "r²SCAN+rVV10 force constants in VASP, 4 runs (100 atoms): 458 to 737 s each on 16 vCPUs (AMD EPYC).", "r²SCAN+rVV10 elastic constants in VASP, 6 runs (100 atoms): 710 to 1,076 s each on 16 vCPUs (AMD EPYC, Intel Xeon).", "HSE06 levels in VASP, 4 runs (100 atoms): 112 to 185 s each on 16 vCPUs (AMD EPYC, Intel Xeon).", "r²SCAN optical spectrum in VASP, 4 runs (100 atoms): 360 to 733 s each on 16 vCPUs (AMD EPYC, Intel Xeon)."]}